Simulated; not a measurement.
{"formula": "ZrO2", "space_group": "Fm-3m", "property": "relaxed structure and formation energy", "method": {"name": "r²SCAN", "program": "dft", "known_error": "On oxides and halides in our tests, it missed measured formation enthalpies by 0.07 eV per atom and volumes by 1% on average. Its competing phases and elements may have used one too. Put on one zero, their energies agreed within 0.13 meV per atom in nine of ten, but about one magnetic run in fifty ended in another state."}, "notes": ["A learned potential took the relaxation's first steps, and DFT finished it. No distortion of lower symmetry was looked for, except any that an order of spins or orbitals brings, so the crystal may be unstable against one.", "The hull is built from a list of measured and predicted phases of these elements, in the same method. Most of those were relaxed by a learned potential and then loosely by DFT, which in a few left the potential's cell as it was.", "In our tests the cohesive energies of 22 transition metals missed by 0.4 eV per atom on average, and a compound carries its elements' errors in proportion.", "The formation energy is relative to ω-Zr (lower in r²SCAN than its usual form) and O₂ molecules.", "A real form can lie above another if it is made at high pressure or temperature. DFT can also misrank two forms, as r²SCAN puts rutile above anatase, and hcp Co above bcc.", "The gap in r²SCAN is typically 20 to 30% too narrow, by our tests."], "caution": "Some of these results are doubtful; see the notes after them.", "structure": {"cell": {"a": 5.089}, "sites": [["Zr", "4a", 0, 0, 0], ["O", "8c", 0.25, 0.25, 0.25]], "relaxed_in": "r²SCAN", "before_relaxation": {"source": "a measured one from the Crystallography Open Database", "space_group": "Fm-3m", "cell": {"a": 5.09}, "sites": [["Zr", "4a", 0, 0, 0], ["O", "8c", 0.25, 0.25, 0.25]]}}, "values": {"formation_energy_eV_per_atom": -3.686, "energy_above_hull_meV_per_atom": 56, "cohesive_energy_eV_per_atom": 7.48, "band_gap_eV": 3.89, "gap_is_direct": false, "least_direct_gap_eV": 4.29, "density_g_per_cm3": 6.21, "volume_Å3_per_atom": 10.99, "magnetic_order": "none", "dimensions_of_bonding": 3, "is_polar": false, "nearest_neighbours_Å": {"Zr–O": 2.2}, "neighbours": {"Zr": "8 O at 2.20 Å [ZrO₈ cube]", "O": "4 Zr at 2.20 Å"}, "shortest_distances_of_other_pairs_Å": {"Zr–Zr": 3.6}, "lowest_mixture_of_other_formulas": [{"formula": "Zr7O13", "space_group": "P-1", "share_of_atoms": 0.952, "formation_energy_eV_per_atom": -3.545, "structure_is_by_analogy": true}, {"formula": "O2", "space_group": "C2/m", "share_of_atoms": 0.048, "formation_energy_eV_per_atom": -0.028, "structure_is_from": "the Materials Project"}], "energy_above_that_mixture_meV_per_atom": -308}, "measured": ["Measured at an unlisted temperature: a = 5.090 Å (Katz, Journal of the American Ceramic Society 54, 531, 1971; COD 1521753). The relaxed volume is 0.1% smaller.", "The measured melting point is 2983 K (quoted by Hong et al., Scientific Reports, 2018).", "The measured heat of fusion is 18.3 ± 2.3 kJ per mole of atoms, at 2,710 °C, by drop-and-catch calorimetry, on polycrystalline beads (Hong et al., Scientific Reports, 2018).", "Measured: band gap 5.8 eV (cubic fluorite, indirect).", "Measured on ZrO2 (phase not stated): cohesive energy 7.573 eV per atom (heats of formation).", "Measured: density 5.89 g/cm³ (cubic, single crystal).", "Measured: density 5.89 g/cm³ (cubic, single crystal, synthetic gem cubic zirconia).", "Measured on ZrO2 (baddeleyite, P21/c): formation enthalpy -1097.5 kJ/mol (298.15 K).", "Measured on ZrO2 (phase not stated): formation enthalpy -1090 kJ/mol (298 K).", "Measured on ZrO2 (monoclinic, P21/c): smallest direct gap 5.3 eV (electron energy loss spectroscopy).", "Measured: volume 10.99 Å³/atom (diffraction)."], "notes_on_the_results": {"notes": ["Through its 8 O, Zr shares edges with 12 Zr.", "The crystal lies 56 meV per atom above another structure of this formula, a measured one (COD 2300296) in space group P2_1/c. That structure has a formation energy of −3.742 eV per atom and 11.8 Å³ per atom, and is listed with 12 atoms in its primitive cell. On its own mesh of k-points, that structure's gap is 4.2 eV in r²SCAN.", "No moments survive from a start with parallel spins.", "The band gap is indirect, from X to Γ. The least direct gap lies at X."]}, "run_times": {"relaxation_and_ground_state": ["r²SCAN single point, 2 runs (3 atoms): 3 s (7×7×7 k-mesh, spin-polarised) and 4 s (11×11×11 k-mesh) on 4 vCPUs (Intel Xeon).", "r²SCAN relaxation (3 atoms, 7×7×7 k-mesh, 5 steps): 4 s on 4 vCPUs (Intel Xeon).", "r²SCAN single point with band energies, 2 runs (3 atoms, 7×7×7 k-mesh): 3 s (bands at 5 k-points) and 4 s (bands at 73 k-points) on 4 vCPUs (Intel Xeon).", "Together these used 72 vCPU-seconds."]}}